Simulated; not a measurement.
{"formula": "Tl2SnTeS5", "space_group": "Cmc2_1", "property": "relaxed structure and formation energy", "method": {"name": "r²SCAN+rVV10", "program": "our DFT code"}, "notes": ["A learned potential took the relaxation's first steps, and DFT finished it. No distortion of lower symmetry was looked for, except any that an order of spins or orbitals brings, so the crystal may be unstable against one.", "The values with spin–orbit coupling rest on a further run, with no atom moved. All the others leave it out. In our tests on six compounds, our DFT code and VASP differed by 0.01 eV per atom on average in the coupling's effect on the formation energy.", "The hull is built from a list of measured and predicted phases of these elements, in the same method. Most of those were relaxed by a learned potential and then loosely by DFT, which in a few left the potential's cell as it was.", "Without spin–orbit coupling, which lowers free atoms of Tl, Pb, Bi and Po, the cohesive energy is too high.", "A label such as Tl1 counts that element's sites, in the structure's order.", "Our list of phases has no other structure of this formula, so none was compared.", "Its two gaps alone don't show whether spin–orbit coupling has inverted the bands."], "caution": "Some of these results are doubtful; see the notes after them.", "values": {"formation_energy_eV_per_atom": -0.322, "energy_above_hull_meV_per_atom": 41, "cohesive_energy_eV_per_atom": 3.22, "band_gap_eV": 0.25, "gap_is_direct": true, "least_direct_gap_eV": 0.25, "density_g_per_cm3": 5.67, "volume_Å3_per_atom": 26.52, "magnetic_order": "none", "formation_energy_with_spin_orbit_eV_per_atom": -0.284, "band_gap_with_spin_orbit_eV": 0.2, "least_direct_gap_with_spin_orbit_eV": 0.21, "dimensions_of_bonding": 3, "is_polar": true, "nearest_neighbours_Å": {"Te–S": 2.32, "Sn–S": 2.34, "Tl–S": 3.03}, "neighbours": {"Tl1": "8 S at 3.23 to 3.46 Å", "Tl2": "7 S at 3.03 to 3.41 Å", "Sn": "4 S (1 at 2.34, 1 at 2.42 and 2 at 2.47 Å) [SnS₄ tetrahedron, angles 104 to 115°]", "Te": "3 S (1 at 2.32 and 2 at 2.59 Å) [TeS₃ trigonal pyramid]", "S1": "2 Sn at 2.47 Å (104° apart) and 1 Tl at 3.35 Å", "S2": "2 Te at 2.59 Å (97° apart) and 3 Tl (2 at 3.19 and 1 at 3.24 Å)", "S3": "1 Sn at 2.42 Å and 3 Tl (1 at 3.41 and 2 at 3.46 Å)", "S4": "1 Te at 2.32 Å and 4 Tl (2 at 3.17 and 2 at 3.23 Å)", "S5": "1 Sn at 2.34 Å and 4 Tl (2 at 3.03 and 2 at 3.26 Å)"}, "shortest_distances_of_other_pairs_Å": {"Tl–Tl": 3.89, "Sn–Sn": 3.89, "Tl–Sn": 3.91}, "lowest_mixture_of_other_formulas": [{"formula": "Tl2TeS3", "space_group": "Pnma", "share_of_atoms": 0.667, "formation_energy_eV_per_atom": -0.284, "structure_is_from": "the Materials Project"}, {"formula": "SnS2", "space_group": "P-3m1", "share_of_atoms": 0.333, "formation_energy_eV_per_atom": -0.521, "structure_is_from": "the Materials Project"}], "energy_above_that_mixture_meV_per_atom": 41}, "structure": {"cell": {"a": 3.893, "b": 18.37, "c": 13.35}, "sites": [["Tl", "4a", 0, 0.111, 0], ["Tl", "4a", 0, 0.1369, 0.3697], ["Sn", "4a", 0, 0.4437, 0.2573], ["Te", "4a", 0, 0.2211, 0.6547], ["S", "4a", 0, 0.0376, 0.6457], ["S", "4a", 0, 0.2862, 0.0269], ["S", "4a", 0, 0.3173, 0.3095], ["S", "4a", 0, 0.3458, 0.6835], ["S", "4a", 0, 0.487, 0.904]], "relaxed_in": "r²SCAN+rVV10", "before_relaxation": {"source": "a calculated one from the Alexandria database", "space_group": "Cmc2_1", "cell": {"a": 3.932, "b": 18.893, "c": 13.784}, "sites": [["Tl", "4a", 0, 0.111, 0], ["Tl", "4a", 0, 0.1338, 0.364], ["Sn", "4a", 0, 0.4412, 0.2509], ["Te", "4a", 0, 0.22, 0.6483], ["S", "4a", 0, 0.0406, 0.6418], ["S", "4a", 0, 0.2844, 0.0232], ["S", "4a", 0, 0.3165, 0.2964], ["S", "4a", 0, 0.3421, 0.6795], ["S", "4a", 0, 0.491, 0.8939]]}}, "notes_on_the_results": {"notes": ["With a gap as narrow as this crystal's, r²SCAN+rVV10 can put the wrong valley lowest, as it does in Ge.", "Through its 8 S, Tl1 shares faces with 2 Tl, edges with 4 Tl, 2 Sn and 2 Te, and corners with 4 Tl and 2 Sn. Through its 7 S, Tl2 shares faces with 2 Tl, edges with 4 Tl and 1 Te, and corners with 4 Tl, 3 Sn and 4 Te. Through its 4 S, Sn shares edges with 2 Tl, and corners with 5 Tl and 2 Sn (Sn–S–Sn 104°). Through its 3 S, Te shares edges with 3 Tl, and corners with 4 Tl and 2 Te (Te–S–Te 97°).", "The formation energy is relative to hcp Tl, grey Sn, trigonal Te and orthorhombic S₈.", "No moments survive from a start with parallel spins.", "The band gap is direct, at the zone-boundary point k = (0, 1, 0). Here k is in the reciprocal axes of the conventional cell.", "In r²SCAN+rVV10, a gap as narrow as this crystal's is often half the real one, or less."], "on_the_method": {"known_error": "On compounds with a large volume per atom in our tests, it missed measured formation enthalpies by 0.06 eV per atom and volumes by 1.7% on average. Its competing phases and elements may have used any of our builds. Put on one zero, their energies agreed within 0.13 meV per atom in nine of ten, but about one magnetic run in fifty ended in another state."}}, "run_times": {"relaxation_and_ground_state": ["The learned potential PET-MAD, first guess at the structure, which DFT may not use (18 atoms): 16 s on 4 vCPUs (AMD EPYC).", "Our DFT code, r²SCAN+rVV10 single point, 3 runs (18 atoms): from 21 s (40 k-points, light settings) to 44 s (20 k-points, spin-polarised) on 4 vCPUs (Intel Xeon), summing to 99 s.", "Our DFT code, r²SCAN+rVV10 single point (18 atoms, 40 k-points, spin-polarised, light settings): 14 s on 16 vCPUs (Intel Xeon).", "Our DFT code, r²SCAN+rVV10 relaxation, 2 runs (18 atoms): 28 s (80 k-points, 2 steps) and 55 s (81 k-points, 11 steps) on 16 vCPUs (Intel Xeon).", "Our DFT code, r²SCAN+rVV10 single point with band energies, 2 runs (18 atoms, 80 k-points): 22 s (bands at 4 k-points) and 30 s (bands at 69 k-points) on 16 vCPUs (Intel Xeon).", "Our DFT code, r²SCAN+rVV10+SOC single point with band energies, 2 runs (18 atoms, 40 k-points): 59 s (bands at 10 k-points) and 84 s (with a search for the band edges over many further k-points) on 16 vCPUs (Intel Xeon).", "Together these used 86 vCPU-minutes."]}}